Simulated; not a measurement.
{"subject": "Segregation of Al in place of Si to the coincidence interface of Pnma NiSi(010) with Ta-terminated WC-type TaN(0001)", "series": ["Guests in place of Si at the coincidence interface of Pnma NiSi(010) with Ta-terminated WC-type TaN(0001), in which the guest changes", "Al in place of Si at the interfaces of NiSi (MnP type), in which the other material or the faces that meet changes"], "method": "Plane-wave PAW r²SCAN, at a cutoff of 510 eV, with no spin–orbit coupling, zero-point energy or entropy. The periodic cell has 277 sites and one guest for every 1.42 nm² of the interface, 7.6 Å from its images. Its size is fixed, and its second interface, whose atoms are held, is 12.4 Å away across the NiSi. The learned potential PET-MAD proposed forms at the interface from 98 starts. r²SCAN relaxed 12 of those forms, mostly the likeliest to be lowest. The perfect crystal, in a cell of 96 sites, was searched likewise. Throughout, the perfect crystal included, the guest replaces one Si atom. It may prefer another sort of site, which isn't compared here. A guest beside a vacancy wasn't tried, and a large one may lie lower there. Nor was it tried on the sites of the TaN or inside that, where it may lie lower. Relaxations ran to 0.015 eV/Å, looser than the program's default, on 3 k-points with a Gaussian smearing of 0.25 eV. Each energy is a single point on 19 k-points, at a smearing of 0.15 eV, with a search for lower electronic states, extrapolated to no smearing. In those the program solves a few k-points and interpolates to the rest, which isn't its default, and the search's trials take a coarser mesh. The other cells' meshes are about as dense. The other methods are such single points on r²SCAN's lowest structures, scaled to their own volume of NiSi: PBEsol (480 eV, lengths × 0.9978) and RPBE (480 eV, lengths × 1.0162). Neighbours are an element's atoms up to 1.25 times as far as its nearest. A segregation energy is a form's energy less that of the guest's lowest form in the perfect crystal, so a negative one means that the interface binds it. Whether the guest would dissolve or precipitate isn't tested.", "known_errors": "In our tests on 6 cases at interfaces, twice the area moved the lowest segregation energy by 0.04 eV on average (8% of the mean size, and at most 0.11 eV), and the change in the work of separation by 0.07 eV on average (8% of the mean size, and at most 0.18 eV). Harder searches on other potentials found a form over 0.05 eV lower, in the bulk or at the interface, in none of 20 random cases, and on the faces in 4 of 20. None of those tests had a compound wire or SiO2. ", "lab_check": "Too few measurements could be compared to pass or fail our segregation energies at interfaces. Against the only one, a loosely measured enthalpy at Al's interface with Al₂O₃, r²SCAN bound the guest too weakly, by 57% of the measured size.", "clean_interface": {"method": "r²SCAN", "surface_cells_of_wire_and_partner": [5, 19], "angle_between_their_shortest_lattice_vectors_deg": 7.4, "wire_strain_percent": 0, "partner_principal_strains_percent": [3.5, -3.0], "wire_thickness_A": 12.4, "partner_thickness_A": 10.9, "wire_atoms_in_a_full_layer": 20, "wire_atoms_added_at_the_interface": 4, "wires_outer_layers": [{"atoms": 24, "spacing_from_the_partners_first_layer_A": 2.2}], "pairs_across_the_interface": {"Ni-N": {"shortest_A": 3.49}, "Ni-Ta": {"shortest_A": 2.49, "within_3.53_A": {"pairs_per_nm2": 27.4, "mean_A": 2.88}}, "Si-N": {"shortest_A": 3.63}, "Si-Ta": {"shortest_A": 2.53, "within_3.37_A": {"pairs_per_nm2": 25.3, "mean_A": 2.79}}}, "work_of_separation_J_m2": 4.55, "parted_face": "The faces keep the interface's own arrangement or number of atoms, so they aren't both perfect.", "work_of_adhesion_against_a_perfect_face_J_m2": 4.51, "work_of_parting_one_layer_within_the_wire_J_m2": 3.08, "found_by": "learned potentials' searches over translations and the number of the wire's formula units, with the lowest forms relaxed in r²SCAN. The orientation and termination were chosen, and the interface was kept sharp.", "antisites": "The clean interface already has Si near a site of the crystal's Ni (1.1 Å from the plane). Sites here are named by their atoms in the clean cell. So a guest or vacancy in such an atom's place is really on the other sublattice, and its binding includes that antisite's removal, while the other element in its place restores the crystal's order."}, "in_the_perfect_crystal": [{"form": "in place of Si", "r²SCAN": {"site_without_the_guest": {"neighbours": "6 Ni at a mean 2.34 Å and 4 Si at a mean 2.91 Å", "Voronoi_volume_A3": 12.3}, "guest_to_neighbours_A": {"Ni": [2.36, 2.37, 2.37, 2.44, 2.44, 2.47], "Si": [2.67, 2.68, 3.06, 3.07, 3.24, 3.24]}, "guest_Voronoi_volume_A3": 13.1, "largest_move_of_the_host_A": 0.12, "guest_Bader_charge_e": 1.99}}], "at_the_interface": [{"form": "in place of Si, 1.1 Å from the plane", "such_places_per_nm2": 0.7, "r²SCAN": {"site_without_the_guest": {"neighbours": "3 Ni at a mean 2.40 Å, 2 Ta at a mean 2.65 Å and 5 Si at a mean 2.68 Å", "Voronoi_volume_A3": 13.5}, "guest_to_neighbours_A": {"Ni": [2.36, 2.43, 2.6], "Si": [2.62, 2.63, 2.69, 2.7, 2.78, 3.21], "Ta": [2.65, 2.78, 3.31]}, "guest_Voronoi_volume_A3": 13.9, "largest_move_of_the_host_A": 0.11, "guest_Bader_charge_e": 1.68, "segregation_energy_eV": -0.2}}, {"form": "in place of Si, 3.0 Å from the plane", "such_places_per_nm2": 0.7, "r²SCAN": {"site_without_the_guest": {"neighbours": "6 Ni at a mean 2.36 Å and 5 Si at a mean 2.86 Å", "Voronoi_volume_A3": 12.5}, "guest_to_neighbours_A": {"Ni": [2.36, 2.4, 2.41, 2.45, 2.47, 2.58], "Si": [2.64, 2.66, 2.92, 2.93, 2.94, 3.26]}, "guest_Voronoi_volume_A3": 13.2, "largest_move_of_the_host_A": 0.13, "guest_Bader_charge_e": 1.99, "segregation_energy_eV": -0.17}}, {"form": "in place of Si, 1.2 Å from the plane (the roomiest site)", "such_places_per_nm2": 0.7, "r²SCAN": {"site_without_the_guest": {"neighbours": "4 Ni at a mean 2.46 Å, 4 Si at a mean 2.75 Å and 3 Ta at a mean 2.80 Å", "Voronoi_volume_A3": 13.9}, "guest_to_neighbours_A": {"Ni": [2.4, 2.48, 2.51, 2.65], "Si": [2.56, 2.65, 2.85, 2.87], "Ta": [2.8, 2.89, 2.9]}, "guest_Voronoi_volume_A3": 14.3, "largest_move_of_the_host_A": 0.12, "guest_Bader_charge_e": 1.45, "segregation_energy_eV": -0.16}}, {"form": "in place of Si, 2.9 Å from the plane", "such_places_per_nm2": 0.7, "r²SCAN": {"site_without_the_guest": {"neighbours": "6 Ni at a mean 2.34 Å and 8 Si at a mean 3.10 Å", "Voronoi_volume_A3": 12.4}, "guest_to_neighbours_A": {"Ni": [2.29, 2.34, 2.42, 2.47, 2.52, 2.73, 2.86], "Si": [2.8, 2.81, 2.96, 2.98, 3.06, 3.06, 3.36, 3.47]}, "guest_Voronoi_volume_A3": 13.2, "largest_move_of_the_host_A": 0.28, "guest_Bader_charge_e": 1.94, "segregation_energy_eV": -0.15}}, {"form": "in place of Si, 3.0 Å from the plane", "such_places_per_nm2": 0.7, "r²SCAN": {"site_without_the_guest": {"neighbours": "6 Ni at a mean 2.37 Å and 5 Si at a mean 2.91 Å", "Voronoi_volume_A3": 12.7}, "guest_to_neighbours_A": {"Ni": [2.4, 2.4, 2.46, 2.5, 2.54, 2.56], "Si": [2.64, 2.67, 2.86, 2.88, 3.16, 3.29]}, "guest_Voronoi_volume_A3": 13.6, "largest_move_of_the_host_A": 0.18, "guest_Bader_charge_e": 1.95, "segregation_energy_eV": -0.14}}, {"form": "in place of Si, 2.9 Å from the plane", "such_places_per_nm2": 0.7, "r²SCAN": {"site_without_the_guest": {"neighbours": "7 Ni at a mean 2.40 Å and 7 Si at a mean 3.11 Å", "Voronoi_volume_A3": 12.4}, "guest_to_neighbours_A": {"Ni": [2.3, 2.35, 2.42, 2.52, 2.58, 2.59, 2.62], "Si": [2.71, 2.81, 3.01, 3.1, 3.11, 3.24, 3.28]}, "guest_Voronoi_volume_A3": 13.2, "largest_move_of_the_host_A": 0.17, "guest_Bader_charge_e": 1.93, "segregation_energy_eV": -0.08}}, {"form": "in place of Si, 1.1 Å from the plane (the tightest site)", "such_places_per_nm2": 0.7, "r²SCAN": {"site_without_the_guest": {"neighbours": "6 Ni at a mean 2.33 Å, 3 Ta at a mean 2.76 Å and 6 Si at a mean 3.35 Å", "Voronoi_volume_A3": 11.7}, "guest_to_neighbours_A": {"Ni": [2.23, 2.27, 2.28, 2.4, 2.5, 2.52], "Ta": [2.75, 2.84, 3.01], "Si": [2.8, 3.17, 3.21, 3.41]}, "guest_Voronoi_volume_A3": 12.3, "largest_move_of_the_host_A": 0.1, "guest_Bader_charge_e": 1.87, "segregation_energy_eV": 0.61}}], "lowest_form": {"segregation_energy_eV": {"r²SCAN": -0.2, "PBEsol": -0.12, "RPBE": -0.15}, "agreement": "The methods agree on the sign. In r²SCAN, PBEsol and RPBE the interface binds the guest. They span 0.08 eV, or 40% of the largest."}, "cohesion": {"method": "The cell is parted between its two materials by 13 Å of vacuum, with a dipole correction, and relaxed. The change in the work of separation is the guest's energy on the faces less that in its lowest form at the interface (Rice and Wang's measure), so a positive one strengthens it and a negative one embrittles it. This is ideal brittle parting, with no plasticity, and it matters only as far as the guest gathers there. r²SCAN relaxed 12 of the potential's forms on the faces. The two materials stay joined at the cell's second interface.", "lab_check": "This sort missed its lab check, of the sign of a guest's effect on adhesion. With the guest in the lowest form that counted on either face, r²SCAN (in some cases r²SCAN+rVV10) had the right sign in 12 of 13 cases where it lowers a measured adhesion, and in 6 of 11 where it raises one (3 of 11 before we found values on oxides' faces unsound, and stopped counting them). With the guest kept on the wire's face those were 9 of 13 and 9 of 11. Most of the measurements are loose, and a bare face can be far more reactive than a real one.", "doubts": ["Some of these results are doubtful; see the notes after them."], "with_the_guest_on_the_face_of_the_wire": {"form": "in place of Si, 0.3 Å beneath the outermost plane of the face of NiSi", "r²SCAN": {"site_without_the_guest": {"neighbours": "4 Ni at a mean 2.39 Å and 4 Si at a mean 2.66 Å"}, "guest_to_neighbours_A": {"Ni": [2.47, 2.49, 2.51, 2.57], "Si": [2.51, 2.69, 2.7, 2.84, 3.08]}, "largest_move_of_the_host_A": 0.12, "guest_Bader_charge_e": 1.79, "change_in_work_function_eV": -0.02, "segregation_energy_eV": -0.6}, "change_in_work_of_separation_eV_per_guest": {"r²SCAN": -0.4, "PBEsol": -0.43, "RPBE": -0.34}}, "with_the_guest_on_the_face_of_the_other_material": {"form": "2.0 Å beyond the outermost plane of the face of TaN, with one Si site left empty on the other face", "r²SCAN": {"site_without_the_guest": {"neighbours": "4 Ni at a mean 2.39 Å and 4 Si at a mean 2.66 Å"}, "guest_to_neighbours_A": {"Ta": [2.68, 2.7, 2.71]}, "largest_move_of_the_host_A": 0.27, "guest_Bader_charge_e": -0.08, "change_in_work_function_eV": -0.27}}, "notes_on_the_results": {"doubts": ["In r²SCAN, on the faces, the cell without the guest is magnetic, which may be an artefact.", "The clean NiSi parts more easily within itself, so this isn't where the joint would break, and its own atoms may also gain by staying on the other face."]}}, "structure": {"about": "The lowest form at the interface, relaxed in r²SCAN, in Å, from the guest outwards. The interface is normal to z.", "cell": [[5.11, 5.57, 0.0], [-15.33, 11.14, 0.0], [-0.8, 1.39, 23.283]], "atoms": "Al 0.00 0.00 0.00; Ni 1.19 0.27 -2.02; Ni -1.38 -0.49 -1.93; Ni 0.96 2.40 -0.28; Si -2.61 -0.13 0.02; Si 0.69 -2.53 0.23; Ta -0.25 -1.26 2.32; Si 2.54 0.88 0.07; Si -0.51 1.73 -2.01; Ta 0.84 1.39 2.25; Si -1.33 2.44 0.14; Ni -1.59 -2.48 -0.09; Si 1.83 -1.93 -1.81; Ta -2.13 1.12 2.27; Ta 2.78 -0.90 2.22; Si 0.19 -1.05 -3.58; N 1.15 -0.25 3.72; Ni 3.57 -0.46 -1.66; Ni 3.00 -2.72 0.07; Ni -3.55 2.07 -0.04; Si -3.06 -2.04 -1.92; Ta -3.23 -1.53 2.19; N -1.86 -0.55 3.71; Si -0.55 -3.78 -1.83; Ni -3.86 0.17 -1.90; Si -2.31 0.76 -3.60; N -0.76 2.08 3.73; Ni 1.11 2.32 -3.64; Ta -1.06 3.77 2.34; Si 2.82 0.80 -3.51; Ta 1.67 -3.55 2.35; Ni -1.48 -2.58 -3.58; N 0.07 -2.90 3.78; Ta 3.81 1.77 2.33; Si -2.83 3.52 -1.85; Ni 1.02 -3.26 -3.49; Ni -1.42 2.98 -3.63; N 2.19 2.38 3.72; Ni 4.88 0.83 0.25; Si 4.83 -1.45 0.05; Si -4.99 -0.96 0.01; Ni -2.47 4.48 0.19; Ta -0.23 -1.23 5.17; Ni 1.19 0.19 -5.23; Ta 0.84 1.41 5.15; Si 2.18 -4.99 0.17; N 3.02 -2.58 3.76; Ni -1.36 -0.48 -5.31; Ni 3.55 -2.59 -3.34; N 4.10 0.05 3.74; N -3.74 1.79 3.71; Si -0.51 1.70 -5.32; Ta -5.10 0.84 2.20; Ta -2.12 1.11 5.15; Ni -1.23 5.27 -1.79; Ta -4.03 3.42 2.25; Ni -3.92 2.32 -3.52; Si 2.03 -2.00 -5.13; Si -5.34 1.85 -1.71; Ta 2.73 -0.93 5.16; Ta 4.60 -3.22 2.33; Si -4.89 -1.04 -3.53; N -4.80 -0.84 3.72; Si 4.53 -3.81 -1.69; Ta -3.20 -1.53 5.14; Ta 5.79 -0.63 2.33; Si 5.23 -1.11 -3.40; Ni 3.72 -0.49 -5.13; N -2.66 4.41 3.74; Ni 6.14 0.08 -1.76; Si 2.66 -4.80 -3.28; Si -3.04 -2.00 -5.30; Ta -1.05 3.74 5.17; Ni 4.44 -4.72 0.32; Ni -5.71 3.13 0.14; Ta 1.66 -3.57 5.20; Si -0.50 -3.86 -5.23; Ni -3.91 0.19 -5.25; Ta 3.80 1.70 5.18; N 1.12 -0.25 6.60; N 1.97 -5.24 3.79; N -1.85 -0.55 6.59; N -0.77 2.09 6.60; Si -4.67 5.21 0.22; Si -3.01 3.59 -5.21; Si 0.29 -1.09 -6.94; Ni 6.28 -3.18 0.13; Si -6.97 1.16 0.07; Ni -3.74 5.77 -1.75; Ta -3.02 6.09 2.31; N 0.04 -2.89 6.62; Ni 3.65 -6.06 -1.64; Ta -5.08 0.81 5.14; Ta 3.54 -5.96 2.33; N 2.19 2.38 6.60; Si -4.78 4.51 -3.34; Ta -4.01 3.45 5.16; Ni 1.12 2.27 -6.94; Ni -1.34 5.10 -5.21; Si -2.35 0.77 -7.00; N 5.98 -2.30 3.79; Si 2.83 0.78 -6.88; Ni 1.16 -5.40 -5.06; Si 7.07 -2.02 -1.61; Ni -1.40 -2.60 -6.96; Ni 1.16 -3.28 -6.82; Ta 4.61 -3.28 5.20; N 3.00 -2.59 6.63; Ta 5.69 -0.64 5.20; Ni 6.17 -3.32 -3.29; Ni -1.48 2.96 -7.00; Si -5.57 1.72 -5.11; N 4.07 0.05 6.62; Si 4.57 -3.90 -4.95; N -3.73 1.79 6.59; N -6.71 1.47 3.75; N 4.86 -4.93 3.78; Ni -6.47 3.00 -3.40; N -5.64 4.10 3.75; Ta -7.02 3.07 2.33; Ni 3.66 -2.63 -6.68; Ta -0.25 -1.23 8.03; Si -7.32 0.82 -3.47; N -4.80 -0.84 6.60; Ta 0.83 1.41 8.05; Ni -6.34 5.03 -1.64; Ni -4.04 2.32 -6.83; N -2.66 4.43 6.61; Ta -2.12 1.11 8.04; Ni 6.28 -5.41 -1.54; Ta 7.58 -3.02 2.34; Ta -2.94 6.08 5.19; Si -4.91 -1.11 -6.90; Si 5.26 -6.74 0.15; Ta 2.72 -0.93 8.06; Ni -3.89 5.79 -5.03; Ta -5.95 5.76 2.33; Ni 3.71 -6.07 -4.88; Ta 3.53 -5.92 5.21; Si 5.33 -1.14 -6.71; N 1.92 -5.24 6.64; Ni 1.28 0.13 -8.59; Si 2.81 -4.84 -6.64; Ta -3.20 -1.53 8.04; Ta 6.43 -5.55 2.31; Ni -1.30 -0.48 -8.70; Si -0.45 1.67 -8.70; Si 7.14 -2.01 -4.92; Si -8.04 3.48 -1.72; Ta -1.04 3.75 8.05; Ta 1.64 -3.57 8.06; Ni -7.87 4.29 0.33; N -4.57 6.77 3.79; Ta 3.79 1.70 8.07; Ni 8.73 -2.59 -0.01; Si 5.34 -6.66 -3.21; N 5.96 -2.30 6.66; Si 2.37 -2.24 -8.64; Ta -6.98 3.15 5.19; Si -5.54 7.24 -1.63; Ni -9.05 2.09 -0.02; Si 8.03 -4.70 0.17; Ni 3.85 -0.51 -8.47; Si -3.00 -1.98 -8.62; Si -0.34 -3.95 -8.53; Si -4.88 4.53 -6.67; Ni -4.05 0.16 -8.55; N 1.09 -0.24 9.45; N -6.69 1.49 6.62; Ta -5.07 0.82 8.05; Ni -6.46 5.10 -4.95; Ni 6.19 -3.31 -6.58; N 4.88 -4.95 6.65; Ta -4.00 3.45 8.04; N -5.62 4.13 6.63; Ni 6.28 -5.39 -4.91; N -1.86 -0.55 9.46; Ta 7.56 -2.99 5.22; Ni 8.75 -2.61 -3.24; N -0.79 2.09 9.47; Ta -5.90 5.79 5.20; Si 7.89 -4.82 -3.22; Si -3.21 3.66 -8.50; N 7.81 -4.65 3.80; Ni -6.57 3.02 -6.69; Ta 4.60 -3.28 8.09; N 0.01 -2.88 9.46; Ta 5.68 -0.64 8.10; N 8.92 -2.03 3.80; Ni -9.06 2.28 -3.34; Ni 1.28 -5.49 -8.25; N 2.20 2.38 9.48; Ta 6.48 -5.64 5.21; Ni -1.50 5.16 -8.50; Si -7.43 0.86 -6.75; N -8.60 3.85 3.77; Si -8.15 3.59 -4.99; Si 4.66 -3.91 -8.26; N 3.00 -2.58 9.48; N -3.69 1.80 9.46; Si 0.48 -1.18 -10.23; N 4.06 0.05 9.51; Si -5.69 1.79 -8.51; Si -5.61 7.28 -4.93; N -4.54 6.77 6.65; Ta -2.92 6.09 8.08; Ni -1.26 -2.63 -10.14; Ni 1.20 2.34 -10.24; N 0.30 4.72 9.47; Ta -9.93 2.86 2.33; Si -2.63 0.75 -10.26; Si 2.90 0.78 -10.20; Ta 3.53 -5.92 8.10; Ni -1.78 2.92 -10.12; Si 5.29 -6.63 -6.58; N -2.62 4.45 9.48; Ni 1.31 -3.57 -10.14; Ni -3.97 5.91 -8.30; Ta -0.27 -1.24 10.88; Ni 3.75 -6.09 -8.32; N 1.91 -5.23 9.50; Ta 0.76 1.43 10.94; Ta -6.96 3.15 8.08; Si 7.16 -2.17 -8.32; Ta -2.10 1.07 10.96; Ni 8.74 -2.59 -6.56; Ta 2.66 -0.92 10.92; N 7.83 -4.66 6.66; N 8.91 -2.02 6.66; Si 7.90 -4.76 -6.57; Ni -4.29 2.59 -10.20; Si 4.81 -1.76 -10.16; N 5.94 -2.29 9.54; Ta -3.21 -1.57 10.91; Si -5.19 -1.21 -10.17; Ta 7.56 -2.99 8.12; N -8.58 3.84 6.66; Ni -9.15 2.33 -6.64; Ta 1.60 -3.50 10.88; Ta -5.89 5.79 8.08; Ta -9.93 2.86 5.21; Ta -1.06 3.75 10.94; Ni 6.31 -5.39 -8.19; Ni 3.79 -3.92 -10.31; Ni -6.49 5.15 -8.22; N -6.67 1.49 9.50; N -5.59 4.10 9.47; Ta 3.79 1.71 11.01; N 4.87 -4.94 9.52; Ta 6.48 -5.64 8.11; Ta -5.01 0.83 10.92; Si 2.38 -5.98 -10.19; Ta -3.97 3.48 10.88; Si -4.98 4.90 -9.98; Si -8.19 3.60 -8.29; Ta 4.55 -3.26 10.96; Ni 6.30 -3.56 -10.02; Ta 5.68 -0.62 11.02; Ni -6.71 3.21 -10.04; N -4.52 6.76 9.52; Si -7.56 0.99 -10.14; Ta -2.87 6.12 11.03; Ta 3.51 -5.92 10.97; Si 5.28 -6.36 -10.08; Ta -9.92 2.86 8.11; N 8.92 -2.02 9.53; Si 9.63 -3.74 -8.34; Ta -6.95 3.18 10.97; N -8.58 3.82 9.55; Ni 8.66 -2.53 -10.02; Ta 7.48 -2.95 11.02; Ta -5.92 5.74 10.93; N -7.53 6.48 9.55; Si 7.70 -5.51 -10.09; Ni -9.27 2.52 -9.98; Ta 6.43 -5.63 11.02; Ta -4.86 8.36 11.00"}, "run_times": ["relaxations with the learned potential PET-MAD, which propose the guest's sites, 3 runs (96 to 277 atoms): 51 to 734 s each on 16 vCPUs (AMD EPYC, Intel Xeon).", "r²SCAN relaxation, 2 runs (96 atoms): 90 to 144 s each on 8 vCPUs (AMD EPYC).", "r²SCAN single point, with a search for lower electronic states, in the DFT code, 2 runs (96 atoms): 618 to 654 s each on 8 vCPUs (AMD EPYC, AMD EPYC 9755).", "PBEsol stresses of the perfect crystal, for its lattice, in the DFT code (8 atoms): 54 s on 16 vCPUs (AMD EPYC).", "PBEsol single point, with a search for lower electronic states, in the DFT code, 2 runs (96 atoms): 261 to 303 s each on 8 vCPUs (AMD EPYC).", "RPBE stresses of the perfect crystal, for its lattice, in the DFT code (8 atoms): 49 s on 16 vCPUs (AMD EPYC).", "RPBE single point, with a search for lower electronic states, in the DFT code, 2 runs (96 atoms): 293 to 325 s each on 8 vCPUs (AMD EPYC, AMD EPYC 9755).", "r²SCAN relaxation, 13 runs (277 atoms): 450 to 1,156 s each on 16 vCPUs (AMD EPYC, AMD EPYC 9755, Intel Xeon, Intel Xeon 6975P-C).", "r²SCAN relaxation, 14 runs (277 atoms): 20 to 33 s each on one H100.", "r²SCAN single point, with a search for lower electronic states, in the DFT code, 2 runs (277 atoms): 90 to 620 s each on one H200.", "r²SCAN single point, with a search for lower electronic states, in the DFT code, 10 runs (277 atoms): 89 to 835 s each on one H100.", "PBEsol single point, with a search for lower electronic states, in the DFT code, 3 runs (277 atoms): 52 to 78 s each on one H100.", "PBEsol single point, with a search for lower electronic states, in the DFT code, 2 runs (277 atoms): 42 to 70 s each on one H200.", "RPBE single point, with a search for lower electronic states, in the DFT code, 3 runs (277 atoms): 48 to 90 s each on one H100.", "RPBE single point, with a search for lower electronic states, in the DFT code, 2 runs (277 atoms): 54 to 83 s each on one H200.", "r²SCAN relaxation (277 atoms): 28 s on one H200."]}